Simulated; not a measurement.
{"material": "amorphous La₀.₈Dy₀.₂O₁.₅ on GaN", "family": "amorphous insulators on GaN and silicon carbide", "design": {"channel": "GaN", "host": "La", "guest": "Dy", "share": 0.2, "nitrogen": 0}, "what": "one periodic stack of amorphous La₀.₈Dy₀.₂O₁.₅ and GaN(0001), with two interfaces", "formula": "Dy8Ga120La32H18N120O69", "method": "Quenched from the melt with the learned potential PET-MAD, and partly relaxed in r²SCAN (our DFT code) with the channel's inner planes held. The barriers use this stack's line-up, HSE06 edges for the channel, and dielectric-dependent PBE0 edges for the vibrating glass. The channel is two mirrored halves, whose backs are capped with hydrogen and face each other across a gap.", "check_against_measurements": {"summary": "Barriers for holes were compared with 18 photoemission values from three groups, mostly of simple oxides on GaN. A change of insulator within one group's values was 0.63 eV off, against 1.03 eV for predicting no change, but among the metal oxides alone it was hardly better than predicting no change. Barriers for electrons failed the same check (1.6 eV off, no better than no change), and oxynitrides, the interface's own dipole and the other properties are unchecked.", "properties": {"barrier for holes": {"bar": "missed, with an error in a change of 0.63 eV, where 0.5 was allowed and predicting no change gives 1.03", "least_change_taken_as_resolved": "0.65 eV"}}, "failed": {"barrier for electrons": "an error in a change of 1.63 eV, against a bar of 0.50 and 1.60 for predicting no change"}}, "known_limit": "Against 12 measured cases on GaN and SiC, ten of this method's conduction edges were within about 0.8 eV, as often high as low. MgO's was about 3 eV too low, and that of an oxide of Al and Ti 1.5 eV too high. So a change in the barrier for electrons between insulators was no better than predicting none. Where our DFT code holds a lanthanide's 4f shell in the core, it uses pslibrary's PAW files with an added f projector. That projector was set by agreement with VASP, so a repeat in VASP isn't wholly independent.", "caveats": ["The learned potential treated Dy as Y. DFT has Dy with its 4f shell in the core, so the edges leave out any 4f levels.", "By our own rule, a cell is partly crystallised if its cations' strongest Bragg peak is over half a perfect crystal's. Glassy ones have 0.15 to 0.4 of it, and some lie between.", "The hybrid's gaps of these glasses can miss those of real films by about 2 eV either way. Silica's is 9.9 eV against a measured 8.9 (Afanas'ev and Stesmans, 2000), and MgO's barriers on GaN are 2.3 eV for holes and 0.1 for electrons, against a measured 1.2 and 2.8 (Supardan and colleagues, 2019)."], "against_photoemission": "This very pair wasn't compared. In the check's La₂O₃ on GaN, the barrier for holes is 0.97 eV below one group's measured value. This design may miss by another amount.", "quench_ps": 13.8, "partly_crystallised": false, "strongest_bragg_peak_of_the_cations": 0.289, "barriers_ev": {"electrons": 1.663, "holes": 0.172}, "r2scan_gap_at_one_k_point_ev": 2.18, "largest_force_left_ev_angstrom": 0.122, "structure_from_learned_potential": {"lattice_angstrom": [[9.567, 5.524, 0.0], [-9.567, 5.524, 0.0], [0.0, 0.0, 48.214]], "sites_fractional": [["Ga", 0.004, 0.5009, 0.5842], ["Ga", 0.1657, 0.8322, 0.5848], ["Ga", 0.9771, 0.983, 0.5777], ["Ga", 0.1683, 0.3271, 0.5812], ["Ga", 0.3383, 0.6701, 0.5843], ["Ga", 0.3323, 0.1611, 0.5838], ["Ga", 0.5005, 0.5012, 0.5743], ["Ga", 0.685, 0.8468, 0.5807], ["Ga", 0.5107, 0.0011, 0.5834], ["Ga", 0.6702, 0.3321, 0.584], ["Ga", 0.8282, 0.6594, 0.584], ["Ga", 0.8355, 0.1734, 0.572], ["N", 0.1701, 0.6678, 0.5699], ["N", 0.3383, 0.9975, 0.5703], ["N", 0.1583, 0.1527, 0.5691], ["N", 0.3321, 0.4996, 0.5685], ["N", 0.5083, 0.8322, 0.5694], ["N", 0.5002, 0.3322, 0.5696], ["N", 0.6684, 0.6701, 0.5685], ["N", 0.8317, 0.0082, 0.5631], ["N", 0.6666, 0.1687, 0.5672], ["N", 0.8349, 0.4972, 0.5696], ["N", 0.9954, 0.8249, 0.569], ["N", 0.0063, 0.3372, 0.5682], ["Ga", 0.1672, 0.6674, 0.5292], ["Ga", 0.3334, 0.9986, 0.5293], ["Ga", 0.1663, 0.1647, 0.5282], ["Ga", 0.3318, 0.5011, 0.5274], ["Ga", 0.5006, 0.8331, 0.5287], ["Ga", 0.5, 0.3308, 0.5279], ["Ga", 0.6692, 0.6688, 0.5272], ["Ga", 0.8329, 0.9996, 0.5242], ["Ga", 0.6636, 0.1664, 0.5268], ["Ga", 0.8339, 0.4996, 0.529], ["Ga", 0.0004, 0.8309, 0.5282], ["Ga", 0.0031, 0.3369, 0.527], ["N", 0.0, 0.5, 0.5148], ["N", 0.1667, 0.8333, 0.5148], ["N", 0.0, 0.0, 0.5148], ["N", 0.1667, 0.3333, 0.5148], ["N", 0.3333, 0.6667, 0.5148], ["N", 0.3333, 0.1667, 0.5148], ["N", 0.5, 0.5, 0.5148], ["N", 0.6667, 0.8333, 0.5148], ["N", 0.5, 0.0, 0.5148], ["N", 0.6667, 0.3333, 0.5148], ["N", 0.8333, 0.6667, 0.5148], ["N", 0.8333, 0.1667, 0.5148], ["Ga", 0.0, 0.5, 0.4742], ["Ga", 0.1667, 0.8333, 0.4742], ["Ga", 0.0, 0.0, 0.4742], ["Ga", 0.1667, 0.3333, 0.4742], ["Ga", 0.3333, 0.6667, 0.4742], ["Ga", 0.3333, 0.1667, 0.4742], ["Ga", 0.5, 0.5, 0.4742], ["Ga", 0.6667, 0.8333, 0.4742], ["Ga", 0.5, 0.0, 0.4742], ["Ga", 0.6667, 0.3333, 0.4742], ["Ga", 0.8333, 0.6667, 0.4742], ["Ga", 0.8333, 0.1667, 0.4742], ["N", 0.1667, 0.6667, 0.4609], ["N", 0.3333, 1.0, 0.4609], ["N", 0.1667, 0.1667, 0.4609], ["N", 0.3333, 0.5, 0.4609], ["N", 0.5, 0.8333, 0.4609], ["N", 0.5, 0.3333, 0.4609], ["N", 0.6667, 0.6667, 0.4609], ["N", 0.8333, 1.0, 0.4609], ["N", 0.6667, 0.1667, 0.4609], ["N", 0.8333, 0.5, 0.4609], ["N", 0.0, 0.8333, 0.4609], ["N", 1.0, 0.3333, 0.4609], ["Ga", 0.1667, 0.6667, 0.4203], ["Ga", 0.3333, 1.0, 0.4203], ["Ga", 0.1667, 0.1667, 0.4203], ["Ga", 0.3333, 0.5, 0.4203], ["Ga", 0.5, 0.8333, 0.4203], ["Ga", 0.5, 0.3333, 0.4203], ["Ga", 0.6667, 0.6667, 0.4203], ["Ga", 0.8333, 1.0, 0.4203], ["Ga", 0.6667, 0.1667, 0.4203], ["Ga", 0.8333, 0.5, 0.4203], ["Ga", 0.0, 0.8333, 0.4203], ["Ga", 1.0, 0.3333, 0.4203], ["N", 0.0, 0.5, 0.4071], ["N", 0.1667, 0.8333, 0.4071], ["N", 0.0, 0.0, 0.4071], ["N", 0.1667, 0.3333, 0.4071], ["N", 0.3333, 0.6667, 0.4071], ["N", 0.3333, 0.1667, 0.4071], ["N", 0.5, 0.5, 0.4071], ["N", 0.6667, 0.8333, 0.4071], ["N", 0.5, 0.0, 0.4071], ["N", 0.6667, 0.3333, 0.4071], ["N", 0.8333, 0.6667, 0.4071], ["N", 0.8333, 0.1667, 0.4071], ["Ga", 0.0, 0.5, 0.3665], ["Ga", 0.1667, 0.8333, 0.3665], ["Ga", 0.0, 0.0, 0.3665], ["Ga", 0.1667, 0.3333, 0.3665], ["Ga", 0.3333, 0.6667, 0.3665], ["Ga", 0.3333, 0.1667, 0.3665], ["Ga", 0.5, 0.5, 0.3665], ["Ga", 0.6667, 0.8333, 0.3665], ["Ga", 0.5, 0.0, 0.3665], ["Ga", 0.6667, 0.3333, 0.3665], ["Ga", 0.8333, 0.6667, 0.3665], ["Ga", 0.8333, 0.1667, 0.3665], ["N", 0.1667, 0.6667, 0.3532], ["N", 0.3333, 1.0, 0.3532], ["N", 0.1667, 0.1667, 0.3532], ["N", 0.3333, 0.5, 0.3532], ["N", 0.5, 0.8333, 0.3532], ["N", 0.5, 0.3333, 0.3532], ["N", 0.6667, 0.6667, 0.3532], ["N", 0.8333, 1.0, 0.3532], ["N", 0.6667, 0.1667, 0.3532], ["N", 0.8333, 0.5, 0.3532], ["N", 0.0, 0.8333, 0.3532], ["N", 1.0, 0.3333, 0.3532], ["H", 0.3333, 1.0, 0.332], ["H", 0.1667, 0.1667, 0.332], ["H", 0.3333, 0.5, 0.332], ["H", 0.5, 0.8333, 0.332], ["H", 0.6667, 0.6667, 0.332], ["H", 0.6667, 0.1667, 0.332], ["H", 0.8333, 0.5, 0.332], ["H", 0.0, 0.8333, 0.332], ["H", 1.0, 0.3333, 0.332], ["Ga", 0.002, 0.5031, 0.0107], ["Ga", 0.166, 0.8321, 0.9979], ["Ga", 0.0035, 0.9935, 0.0021], ["Ga", 0.1591, 0.3276, 0.0009], ["Ga", 0.3335, 0.6581, 0.999], ["Ga", 0.3383, 0.1771, 0.0001], ["Ga", 0.5094, 0.5045, 0.9978], ["Ga", 0.6703, 0.84, 0.9974], ["Ga", 0.4879, 0.9924, 0.0002], ["Ga", 0.6715, 0.3265, 0.9993], ["Ga", 0.8308, 0.6603, 0.9989], ["Ga", 0.8305, 0.1613, 0.0028], ["N", 0.1721, 0.6692, 0.0135], ["N", 0.3265, 0.0016, 0.0129], ["N", 0.1669, 0.1664, 0.0139], ["N", 0.3343, 0.4921, 0.0123], ["N", 0.4971, 0.8286, 0.0122], ["N", 0.5107, 0.3392, 0.0128], ["N", 0.6701, 0.6722, 0.012], ["N", 0.8372, 0.9978, 0.0141], ["N", 0.6598, 0.1571, 0.0138], ["N", 0.8312, 0.4966, 0.0144], ["N", 0.9984, 0.8232, 0.0135], ["N", 0.9974, 0.3327, 0.0152], ["Ga", 0.1711, 0.671, 0.0548], ["Ga", 0.3324, 0.0006, 0.0535], ["Ga", 0.1671, 0.1664, 0.0542], ["Ga", 0.3344, 0.499, 0.0533], ["Ga", 0.5007, 0.8331, 0.0531], ["Ga", 0.5015, 0.3347, 0.0534], ["Ga", 0.6669, 0.6679, 0.0529], ["Ga", 0.8332, 0.9982, 0.0542], ["Ga", 0.665, 0.1655, 0.0541], ["Ga", 0.8298, 0.4997, 0.0552], ["Ga", 0.9999, 0.8313, 0.0537], ["Ga", 0.0, 0.3309, 0.0558], ["N", 0.0, 0.5, 0.0671], ["N", 0.1667, 0.8333, 0.0671], ["N", 0.0, 0.0, 0.0671], ["N", 0.1667, 0.3333, 0.0671], ["N", 0.3333, 0.6667, 0.0671], ["N", 0.3333, 0.1667, 0.0671], ["N", 0.5, 0.5, 0.0671], ["N", 0.6667, 0.8333, 0.0671], ["N", 0.5, 0.0, 0.0671], ["N", 0.6667, 0.3333, 0.0671], ["N", 0.8333, 0.6667, 0.0671], ["N", 0.8333, 0.1667, 0.0671], ["Ga", 0.0, 0.5, 0.1077], ["Ga", 0.1667, 0.8333, 0.1077], ["Ga", 0.0, 0.0, 0.1077], ["Ga", 0.1667, 0.3333, 0.1077], ["Ga", 0.3333, 0.6667, 0.1077], ["Ga", 0.3333, 0.1667, 0.1077], ["Ga", 0.5, 0.5, 0.1077], ["Ga", 0.6667, 0.8333, 0.1077], ["Ga", 0.5, 0.0, 0.1077], ["Ga", 0.6667, 0.3333, 0.1077], ["Ga", 0.8333, 0.6667, 0.1077], ["Ga", 0.8333, 0.1667, 0.1077], ["N", 0.1667, 0.6667, 0.121], ["N", 0.3333, 1.0, 0.121], ["N", 0.1667, 0.1667, 0.121], ["N", 0.3333, 0.5, 0.121], ["N", 0.5, 0.8333, 0.121], ["N", 0.5, 0.3333, 0.121], ["N", 0.6667, 0.6667, 0.121], ["N", 0.8333, 1.0, 0.121], ["N", 0.6667, 0.1667, 0.121], ["N", 0.8333, 0.5, 0.121], ["N", 0.0, 0.8333, 0.121], ["N", 1.0, 0.3333, 0.121], ["Ga", 0.1667, 0.6667, 0.1616], ["Ga", 0.3333, 1.0, 0.1616], ["Ga", 0.1667, 0.1667, 0.1616], ["Ga", 0.3333, 0.5, 0.1616], ["Ga", 0.5, 0.8333, 0.1616], ["Ga", 0.5, 0.3333, 0.1616], ["Ga", 0.6667, 0.6667, 0.1616], ["Ga", 0.8333, 1.0, 0.1616], ["Ga", 0.6667, 0.1667, 0.1616], ["Ga", 0.8333, 0.5, 0.1616], ["Ga", 0.0, 0.8333, 0.1616], ["Ga", 1.0, 0.3333, 0.1616], ["N", 0.0, 0.5, 0.1749], ["N", 0.1667, 0.8333, 0.1749], ["N", 0.0, 0.0, 0.1749], ["N", 0.1667, 0.3333, 0.1749], ["N", 0.3333, 0.6667, 0.1749], ["N", 0.3333, 0.1667, 0.1749], ["N", 0.5, 0.5, 0.1749], ["N", 0.6667, 0.8333, 0.1749], ["N", 0.5, 0.0, 0.1749], ["N", 0.6667, 0.3333, 0.1749], ["N", 0.8333, 0.6667, 0.1749], ["N", 0.8333, 0.1667, 0.1749], ["Ga", 0.0, 0.5, 0.2155], ["Ga", 0.1667, 0.8333, 0.2155], ["Ga", 0.0, 0.0, 0.2155], ["Ga", 0.1667, 0.3333, 0.2155], ["Ga", 0.3333, 0.6667, 0.2155], ["Ga", 0.3333, 0.1667, 0.2155], ["Ga", 0.5, 0.5, 0.2155], ["Ga", 0.6667, 0.8333, 0.2155], ["Ga", 0.5, 0.0, 0.2155], ["Ga", 0.6667, 0.3333, 0.2155], ["Ga", 0.8333, 0.6667, 0.2155], ["Ga", 0.8333, 0.1667, 0.2155], ["N", 0.1667, 0.6667, 0.2287], ["N", 0.3333, 1.0, 0.2287], ["N", 0.1667, 0.1667, 0.2287], ["N", 0.3333, 0.5, 0.2287], ["N", 0.5, 0.8333, 0.2287], ["N", 0.5, 0.3333, 0.2287], ["N", 0.6667, 0.6667, 0.2287], ["N", 0.8333, 1.0, 0.2287], ["N", 0.6667, 0.1667, 0.2287], ["N", 0.8333, 0.5, 0.2287], ["N", 0.0, 0.8333, 0.2287], ["N", 1.0, 0.3333, 0.2287], ["H", 0.3333, 1.0, 0.2499], ["H", 0.1667, 0.1667, 0.2499], ["H", 0.3333, 0.5, 0.2499], ["H", 0.5, 0.8333, 0.2499], ["H", 0.6667, 0.6667, 0.2499], ["H", 0.6667, 0.1667, 0.2499], ["H", 0.8333, 0.5, 0.2499], ["H", 0.0, 0.8333, 0.2499], ["H", 1.0, 0.3333, 0.2499], ["O", 0.2128, 0.8205, 0.798], ["La", 0.3836, 0.2539, 0.7667], ["La", 0.3152, 0.0641, 0.9323], ["La", 0.3081, 0.7535, 0.9281], ["La", 0.1843, 0.4731, 0.6493], ["Dy", 0.969, 0.1044, 0.9396], ["O", 0.8695, 0.9708, 0.7216], ["Dy", 0.6716, 0.9657, 0.718], ["O", 0.8409, 0.4431, 0.9083], ["O", 0.9244, 0.7733, 0.7666], ["O", 0.8893, 0.9199, 0.9123], ["La", 0.6711, 0.346, 0.7156], ["La", 0.0567, 0.0207, 0.8761], ["O", 0.1778, 0.1674, 0.9153], ["O", 0.0775, 0.5068, 0.7583], ["O", 0.4697, 0.8188, 0.8048], ["O", 0.6758, 0.7172, 0.8043], ["O", 0.4484, 0.1141, 0.8024], ["O", 0.1815, 0.1209, 0.6776], ["O", 0.1145, 0.3132, 0.963], ["La", 0.6799, 0.2768, 0.8113], ["O", 0.4396, 0.7862, 0.7294], ["O", 0.1584, 0.848, 0.7167], ["O", 0.7596, 0.4009, 0.6725], ["O", 0.7148, 0.3233, 0.9623], ["O", 0.8801, 0.2201, 0.7993], ["O", 0.9398, 0.009, 0.8306], ["O", 0.4779, 0.501, 0.7583], ["O", 0.577, 0.42, 0.8039], ["O", 0.5571, 0.9961, 0.6196], ["Dy", 0.3103, 0.0743, 0.7057], ["O", 0.3257, 0.164, 0.6215], ["O", 0.6838, 0.8833, 0.9601], ["Dy", 0.9732, 0.8014, 0.9374], ["O", 0.4518, 0.9838, 0.9623], ["O", 0.3472, 0.6739, 0.6222], ["Dy", 0.9313, 0.8104, 0.7202], ["O", 0.211, 0.6849, 0.852], ["O", 0.6128, 0.3409, 0.8554], ["O", 0.467, 0.1287, 0.7395], ["O", 0.224, 0.4516, 0.7003], ["O", 0.5384, 0.8962, 0.9109], ["O", 0.4088, 0.5843, 0.9056], ["La", 0.0895, 0.0857, 0.6369], ["La", 0.3799, 0.2596, 0.8402], ["La", 0.7041, 0.7683, 0.65], ["O", 0.8615, 0.1983, 0.9131], ["O", 0.1237, 0.8468, 0.9032], ["La", 0.7311, 0.1692, 0.6555], ["O", 0.2327, 0.0181, 0.8488], ["O", 0.1526, 0.8326, 0.6228], ["O", 0.5458, 0.1834, 0.9136], ["O", 0.204, 0.1493, 0.7358], ["O", 0.3057, 0.617, 0.9619], ["O", 0.8266, 0.6252, 0.961], ["La", 0.741, 0.2386, 0.8774], ["O", 0.5321, 0.5314, 0.9592], ["O", 0.1721, 0.2615, 0.8593], ["La", 0.0692, 0.5799, 0.8076], ["O", 0.7266, 0.599, 0.7244], ["La", 0.9555, 0.4022, 0.9428], ["La", 0.6499, 0.4329, 0.9299], ["O", 0.2196, 0.199, 0.8012], ["La", 0.4227, 0.9348, 0.7666], ["La", 0.315, 0.4096, 0.939], ["La", 0.1973, 0.651, 0.7194], ["Dy", 0.716, 0.5857, 0.7709], ["La", 0.887, 0.2851, 0.7554], ["O", 0.1714, 0.6613, 0.6714], ["O", 0.1799, 0.3129, 0.6182], ["La", 0.9462, 0.6238, 0.6509], ["O", 0.7823, 0.6293, 0.6207], ["O", 0.9142, 0.4161, 0.8471], ["La", 0.6372, 0.7553, 0.92], ["O", 0.6678, 0.0313, 0.764], ["O", 0.4777, 0.1019, 0.6726], ["La", 0.6889, 0.5869, 0.8465], ["O", 0.6345, 0.0709, 0.8397], ["O", 0.5199, 0.5508, 0.6623], ["O", 0.1616, 0.8158, 0.9596], ["O", 0.8411, 0.9133, 0.6096], ["La", 0.0515, 0.8997, 0.8039], ["O", 0.1964, 0.4712, 0.8163], ["O", 0.7851, 0.1965, 0.7107], ["La", 0.253, 0.5049, 0.8682], ["La", 0.5119, 0.3265, 0.6504], ["La", 0.997, 0.6206, 0.8771], ["La", 0.43, 0.5898, 0.7989], ["La", 0.3622, 0.8748, 0.6476], ["O", 0.3608, 0.2305, 0.9629], ["La", 0.7182, 0.96, 0.8077], ["O", 0.4493, 0.5158, 0.8444], ["O", 0.007, 0.4843, 0.6218], ["O", 0.9783, 0.1997, 0.6608], ["La", 0.3734, 0.9153, 0.8383], ["O", 0.6402, 0.9261, 0.673], ["O", 0.7465, 0.6307, 0.8952], ["Dy", 0.067, 0.2403, 0.8197], ["O", 0.0252, 0.9782, 0.9646], ["O", 0.8413, 0.1698, 0.9654], ["O", 0.4666, 0.3305, 0.7016], ["O", 0.7609, 0.3948, 0.7655], ["Dy", 0.6452, 0.0747, 0.9402], ["O", 0.6586, 0.2957, 0.6206], ["O", 0.1277, 0.5445, 0.9081], ["La", 0.4706, 0.5368, 0.7094], ["O", 0.9355, 0.6906, 0.8313], ["O", 0.892, 0.7878, 0.6733], ["La", 0.0633, 0.1955, 0.7054]]}, "structure_after_r2scan": {"lattice_angstrom": [[9.567, 5.524, 0.0], [-9.567, 5.524, 0.0], [0.0, 0.0, 48.214]], "sites_fractional": [["Ga", 0.0041, 0.5018, 0.5847], ["Ga", 0.1657, 0.8335, 0.585], ["Ga", 0.9761, 0.9847, 0.578], ["Ga", 0.1676, 0.3271, 0.5821], ["Ga", 0.3386, 0.6724, 0.584], ["Ga", 0.3299, 0.1606, 0.5838], ["Ga", 0.4999, 0.5021, 0.5751], ["Ga", 0.6829, 0.848, 0.581], ["Ga", 0.51, 0.0032, 0.5833], ["Ga", 0.6692, 0.334, 0.5848], ["Ga", 0.8284, 0.6614, 0.5843], ["Ga", 0.8342, 0.1733, 0.5733], ["N", 0.1697, 0.669, 0.5698], ["N", 0.3376, 0.9982, 0.57], ["N", 0.1573, 0.1537, 0.5692], ["N", 0.3314, 0.5002, 0.5687], ["N", 0.508, 0.8346, 0.5691], ["N", 0.4987, 0.3327, 0.5695], ["N", 0.6678, 0.6714, 0.5686], ["N", 0.8307, 0.009, 0.5632], ["N", 0.6668, 0.1712, 0.5674], ["N", 0.8349, 0.4989, 0.5697], ["N", 0.9953, 0.827, 0.5691], ["N", 0.0055, 0.3372, 0.5685], ["Ga", 0.1669, 0.6674, 0.5294], ["Ga", 0.3334, 0.9988, 0.5294], ["Ga", 0.166, 0.1648, 0.5285], ["Ga", 0.3317, 0.501, 0.5278], ["Ga", 0.5007, 0.8334, 0.5288], ["Ga", 0.5001, 0.3313, 0.5282], ["Ga", 0.6688, 0.6688, 0.5276], ["Ga", 0.8329, 0.0001, 0.5245], ["Ga", 0.6642, 0.1669, 0.5272], ["Ga", 0.8339, 0.4996, 0.5294], ["Ga", 0.0003, 0.831, 0.5285], ["Ga", 0.0026, 0.3365, 0.5275], ["N", 0.0, 0.5, 0.5148], ["N", 0.1667, 0.8333, 0.5148], ["N", 0.0, 0.0, 0.5148], ["N", 0.1667, 0.3333, 0.5148], ["N", 0.3333, 0.6667, 0.5148], ["N", 0.3333, 0.1667, 0.5148], ["N", 0.5, 0.5, 0.5148], ["N", 0.6667, 0.8333, 0.5148], ["N", 0.5, 0.0, 0.5148], ["N", 0.6667, 0.3333, 0.5148], ["N", 0.8333, 0.6667, 0.5148], ["N", 0.8333, 0.1667, 0.5148], ["Ga", 0.0, 0.5, 0.4742], ["Ga", 0.1667, 0.8333, 0.4742], ["Ga", 0.0, 0.0, 0.4742], ["Ga", 0.1667, 0.3333, 0.4742], ["Ga", 0.3333, 0.6667, 0.4742], ["Ga", 0.3333, 0.1667, 0.4742], ["Ga", 0.5, 0.5, 0.4742], ["Ga", 0.6667, 0.8333, 0.4742], ["Ga", 0.5, 0.0, 0.4742], ["Ga", 0.6667, 0.3333, 0.4742], ["Ga", 0.8333, 0.6667, 0.4742], ["Ga", 0.8333, 0.1667, 0.4742], ["N", 0.1667, 0.6667, 0.4609], ["N", 0.3333, 1.0, 0.4609], ["N", 0.1667, 0.1667, 0.4609], ["N", 0.3333, 0.5, 0.4609], ["N", 0.5, 0.8333, 0.4609], ["N", 0.5, 0.3333, 0.4609], ["N", 0.6667, 0.6667, 0.4609], ["N", 0.8333, 1.0, 0.4609], ["N", 0.6667, 0.1667, 0.4609], ["N", 0.8333, 0.5, 0.4609], ["N", 0.0, 0.8333, 0.4609], ["N", 1.0, 0.3333, 0.4609], ["Ga", 0.1667, 0.6667, 0.4203], ["Ga", 0.3333, 1.0, 0.4203], ["Ga", 0.1667, 0.1667, 0.4203], ["Ga", 0.3333, 0.5, 0.4203], ["Ga", 0.5, 0.8333, 0.4203], ["Ga", 0.5, 0.3333, 0.4203], ["Ga", 0.6667, 0.6667, 0.4203], ["Ga", 0.8333, 1.0, 0.4203], ["Ga", 0.6667, 0.1667, 0.4203], ["Ga", 0.8333, 0.5, 0.4203], ["Ga", 0.0, 0.8333, 0.4203], ["Ga", 1.0, 0.3333, 0.4203], ["N", 0.0, 0.5, 0.4071], ["N", 0.1667, 0.8333, 0.4071], ["N", 0.0, 0.0, 0.4071], ["N", 0.1667, 0.3333, 0.4071], ["N", 0.3333, 0.6667, 0.4071], ["N", 0.3333, 0.1667, 0.4071], ["N", 0.5, 0.5, 0.4071], ["N", 0.6667, 0.8333, 0.4071], ["N", 0.5, 0.0, 0.4071], ["N", 0.6667, 0.3333, 0.4071], ["N", 0.8333, 0.6667, 0.4071], ["N", 0.8333, 0.1667, 0.4071], ["Ga", 0.0, 0.5, 0.3665], ["Ga", 0.1667, 0.8333, 0.3665], ["Ga", 0.0, 0.0, 0.3665], ["Ga", 0.1667, 0.3333, 0.3665], ["Ga", 0.3333, 0.6667, 0.3665], ["Ga", 0.3333, 0.1667, 0.3665], ["Ga", 0.5, 0.5, 0.3665], ["Ga", 0.6667, 0.8333, 0.3665], ["Ga", 0.5, 0.0, 0.3665], ["Ga", 0.6667, 0.3333, 0.3665], ["Ga", 0.8333, 0.6667, 0.3665], ["Ga", 0.8333, 0.1667, 0.3665], ["N", 0.1667, 0.6667, 0.3532], ["N", 0.3333, 1.0, 0.3532], ["N", 0.1667, 0.1667, 0.3532], ["N", 0.3333, 0.5, 0.3532], ["N", 0.5, 0.8333, 0.3532], ["N", 0.5, 0.3333, 0.3532], ["N", 0.6667, 0.6667, 0.3532], ["N", 0.8333, 1.0, 0.3532], ["N", 0.6667, 0.1667, 0.3532], ["N", 0.8333, 0.5, 0.3532], ["N", 0.0, 0.8333, 0.3532], ["N", 1.0, 0.3333, 0.3532], ["H", 0.3333, 1.0, 0.332], ["H", 0.1667, 0.1667, 0.332], ["H", 0.3333, 0.5, 0.332], ["H", 0.5, 0.8333, 0.332], ["H", 0.6667, 0.6667, 0.332], ["H", 0.6667, 0.1667, 0.332], ["H", 0.8333, 0.5, 0.332], ["H", 0.0, 0.8333, 0.332], ["H", 1.0, 0.3333, 0.332], ["Ga", 0.0013, 0.5042, 0.0107], ["Ga", 0.1651, 0.8344, 0.9978], ["Ga", 0.0015, 0.9953, 0.0019], ["Ga", 0.1592, 0.3294, 0.0008], ["Ga", 0.3317, 0.6598, 0.9991], ["Ga", 0.3372, 0.1784, 1.0], ["Ga", 0.5085, 0.5059, 0.9979], ["Ga", 0.6685, 0.8412, 0.9972], ["Ga", 0.4874, 0.9939, 0.9998], ["Ga", 0.6701, 0.3278, 0.9991], ["Ga", 0.8307, 0.6621, 0.9987], ["Ga", 0.8299, 0.1628, 0.0024], ["N", 0.1707, 0.6712, 0.0137], ["N", 0.3265, 0.0035, 0.013], ["N", 0.1658, 0.1674, 0.0139], ["N", 0.3338, 0.494, 0.0125], ["N", 0.4958, 0.8299, 0.0123], ["N", 0.5098, 0.3404, 0.0129], ["N", 0.6699, 0.6736, 0.0121], ["N", 0.8355, 0.9991, 0.0141], ["N", 0.6594, 0.1584, 0.0137], ["N", 0.8305, 0.4977, 0.0144], ["N", 0.9979, 0.8255, 0.0135], ["N", 0.9971, 0.334, 0.0153], ["Ga", 0.171, 0.6713, 0.0546], ["Ga", 0.3323, 0.0009, 0.0533], ["Ga", 0.1669, 0.1665, 0.054], ["Ga", 0.3344, 0.4992, 0.0531], ["Ga", 0.5005, 0.8334, 0.0529], ["Ga", 0.5014, 0.3349, 0.0532], ["Ga", 0.6669, 0.6683, 0.0527], ["Ga", 0.8329, 0.9984, 0.0539], ["Ga", 0.6647, 0.1653, 0.0538], ["Ga", 0.8295, 0.4999, 0.0549], ["Ga", 0.9998, 0.8317, 0.0535], ["Ga", 0.9998, 0.331, 0.0556], ["N", 0.0, 0.5, 0.0671], ["N", 0.1667, 0.8333, 0.0671], ["N", 0.0, 0.0, 0.0671], ["N", 0.1667, 0.3333, 0.0671], ["N", 0.3333, 0.6667, 0.0671], ["N", 0.3333, 0.1667, 0.0671], ["N", 0.5, 0.5, 0.0671], ["N", 0.6667, 0.8333, 0.0671], ["N", 0.5, 0.0, 0.0671], ["N", 0.6667, 0.3333, 0.0671], ["N", 0.8333, 0.6667, 0.0671], ["N", 0.8333, 0.1667, 0.0671], ["Ga", 0.0, 0.5, 0.1077], ["Ga", 0.1667, 0.8333, 0.1077], ["Ga", 0.0, 0.0, 0.1077], ["Ga", 0.1667, 0.3333, 0.1077], ["Ga", 0.3333, 0.6667, 0.1077], ["Ga", 0.3333, 0.1667, 0.1077], ["Ga", 0.5, 0.5, 0.1077], ["Ga", 0.6667, 0.8333, 0.1077], ["Ga", 0.5, 0.0, 0.1077], ["Ga", 0.6667, 0.3333, 0.1077], ["Ga", 0.8333, 0.6667, 0.1077], ["Ga", 0.8333, 0.1667, 0.1077], ["N", 0.1667, 0.6667, 0.121], ["N", 0.3333, 1.0, 0.121], ["N", 0.1667, 0.1667, 0.121], ["N", 0.3333, 0.5, 0.121], ["N", 0.5, 0.8333, 0.121], ["N", 0.5, 0.3333, 0.121], ["N", 0.6667, 0.6667, 0.121], ["N", 0.8333, 1.0, 0.121], ["N", 0.6667, 0.1667, 0.121], ["N", 0.8333, 0.5, 0.121], ["N", 0.0, 0.8333, 0.121], ["N", 1.0, 0.3333, 0.121], ["Ga", 0.1667, 0.6667, 0.1616], ["Ga", 0.3333, 1.0, 0.1616], ["Ga", 0.1667, 0.1667, 0.1616], ["Ga", 0.3333, 0.5, 0.1616], ["Ga", 0.5, 0.8333, 0.1616], ["Ga", 0.5, 0.3333, 0.1616], ["Ga", 0.6667, 0.6667, 0.1616], ["Ga", 0.8333, 1.0, 0.1616], ["Ga", 0.6667, 0.1667, 0.1616], ["Ga", 0.8333, 0.5, 0.1616], ["Ga", 0.0, 0.8333, 0.1616], ["Ga", 1.0, 0.3333, 0.1616], ["N", 0.0, 0.5, 0.1749], ["N", 0.1667, 0.8333, 0.1749], ["N", 0.0, 0.0, 0.1749], ["N", 0.1667, 0.3333, 0.1749], ["N", 0.3333, 0.6667, 0.1749], ["N", 0.3333, 0.1667, 0.1749], ["N", 0.5, 0.5, 0.1749], ["N", 0.6667, 0.8333, 0.1749], ["N", 0.5, 0.0, 0.1749], ["N", 0.6667, 0.3333, 0.1749], ["N", 0.8333, 0.6667, 0.1749], ["N", 0.8333, 0.1667, 0.1749], ["Ga", 0.0, 0.5, 0.2155], ["Ga", 0.1667, 0.8333, 0.2155], ["Ga", 0.0, 0.0, 0.2155], ["Ga", 0.1667, 0.3333, 0.2155], ["Ga", 0.3333, 0.6667, 0.2155], ["Ga", 0.3333, 0.1667, 0.2155], ["Ga", 0.5, 0.5, 0.2155], ["Ga", 0.6667, 0.8333, 0.2155], ["Ga", 0.5, 0.0, 0.2155], ["Ga", 0.6667, 0.3333, 0.2155], ["Ga", 0.8333, 0.6667, 0.2155], ["Ga", 0.8333, 0.1667, 0.2155], ["N", 0.1667, 0.6667, 0.2287], ["N", 0.3333, 1.0, 0.2287], ["N", 0.1667, 0.1667, 0.2287], ["N", 0.3333, 0.5, 0.2287], ["N", 0.5, 0.8333, 0.2287], ["N", 0.5, 0.3333, 0.2287], ["N", 0.6667, 0.6667, 0.2287], ["N", 0.8333, 1.0, 0.2287], ["N", 0.6667, 0.1667, 0.2287], ["N", 0.8333, 0.5, 0.2287], ["N", 0.0, 0.8333, 0.2287], ["N", 1.0, 0.3333, 0.2287], ["H", 0.3333, 1.0, 0.2499], ["H", 0.1667, 0.1667, 0.2499], ["H", 0.3333, 0.5, 0.2499], ["H", 0.5, 0.8333, 0.2499], ["H", 0.6667, 0.6667, 0.2499], ["H", 0.6667, 0.1667, 0.2499], ["H", 0.8333, 0.5, 0.2499], ["H", 0.0, 0.8333, 0.2499], ["H", 1.0, 0.3333, 0.2499], ["O", 0.2106, 0.8293, 0.7981], ["La", 0.3759, 0.2634, 0.7653], ["La", 0.3139, 0.07, 0.9316], ["La", 0.3107, 0.7596, 0.928], ["La", 0.2011, 0.4858, 0.6493], ["Dy", 0.9706, 0.1139, 0.9388], ["O", 0.8627, 0.9755, 0.7208], ["Dy", 0.6665, 0.9723, 0.7178], ["O", 0.841, 0.4546, 0.9082], ["O", 0.9234, 0.7848, 0.7662], ["O", 0.8898, 0.9306, 0.9116], ["La", 0.6674, 0.3544, 0.7154], ["La", 0.0582, 0.0314, 0.8754], ["O", 0.1791, 0.1772, 0.9155], ["O", 0.076, 0.5195, 0.7578], ["O", 0.4698, 0.8278, 0.8044], ["O", 0.6796, 0.7302, 0.8042], ["O", 0.4424, 0.1248, 0.8015], ["O", 0.1945, 0.1413, 0.6769], ["O", 0.115, 0.3172, 0.9634], ["La", 0.6728, 0.2835, 0.8095], ["O", 0.4369, 0.7925, 0.7291], ["O", 0.1565, 0.8536, 0.7164], ["O", 0.7659, 0.4091, 0.6731], ["O", 0.7103, 0.3239, 0.9622], ["O", 0.8804, 0.2353, 0.7982], ["O", 0.9384, 0.0203, 0.8308], ["O", 0.4795, 0.5137, 0.7573], ["O", 0.5682, 0.431, 0.8031], ["O", 0.5612, 0.0026, 0.6191], ["Dy", 0.3055, 0.0763, 0.7058], ["O", 0.3215, 0.1601, 0.6211], ["O", 0.6762, 0.8837, 0.9603], ["Dy", 0.9698, 0.8078, 0.9369], ["O", 0.4522, 0.9885, 0.9622], ["O", 0.3545, 0.6817, 0.6214], ["Dy", 0.933, 0.8221, 0.7204], ["O", 0.2151, 0.6992, 0.8534], ["O", 0.6182, 0.3551, 0.8541], ["O", 0.4611, 0.1366, 0.7393], ["O", 0.2217, 0.4584, 0.7001], ["O", 0.5399, 0.9114, 0.9099], ["O", 0.4059, 0.6, 0.9068], ["La", 0.0826, 0.0782, 0.6381], ["La", 0.3788, 0.2717, 0.8389], ["La", 0.7042, 0.7735, 0.6505], ["O", 0.8605, 0.2089, 0.9131], ["O", 0.1235, 0.8577, 0.9033], ["La", 0.735, 0.179, 0.6563], ["O", 0.2343, 0.0304, 0.8487], ["O", 0.1544, 0.8358, 0.6227], ["O", 0.5452, 0.1941, 0.9134], ["O", 0.1912, 0.1431, 0.735], ["O", 0.2947, 0.6179, 0.9625], ["O", 0.8299, 0.6285, 0.9611], ["La", 0.744, 0.2499, 0.8764], ["O", 0.5286, 0.5324, 0.9597], ["O", 0.1706, 0.2718, 0.8591], ["La", 0.0673, 0.588, 0.8072], ["O", 0.7287, 0.6127, 0.7236], ["La", 0.9555, 0.4112, 0.9423], ["La", 0.649, 0.4399, 0.9295], ["O", 0.213, 0.2106, 0.8003], ["La", 0.4181, 0.942, 0.7664], ["La", 0.3134, 0.4175, 0.9387], ["La", 0.1981, 0.6583, 0.7191], ["Dy", 0.7157, 0.5964, 0.7703], ["La", 0.8878, 0.2963, 0.7544], ["O", 0.1773, 0.6689, 0.6705], ["O", 0.1782, 0.3133, 0.6188], ["La", 0.9501, 0.6292, 0.6511], ["O", 0.7863, 0.6367, 0.6209], ["O", 0.9321, 0.4244, 0.8488], ["La", 0.6381, 0.7688, 0.9186], ["O", 0.6641, 0.0426, 0.7635], ["O", 0.4769, 0.1095, 0.6731], ["La", 0.6894, 0.5981, 0.8464], ["O", 0.634, 0.0816, 0.8387], ["O", 0.5084, 0.5529, 0.6607], ["O", 0.1587, 0.823, 0.9595], ["O", 0.8386, 0.9164, 0.6098], ["La", 0.0486, 0.9097, 0.8037], ["O", 0.1989, 0.4832, 0.816], ["O", 0.781, 0.1997, 0.7095], ["La", 0.2496, 0.5143, 0.8681], ["La", 0.4977, 0.3236, 0.651], ["La", 0.9998, 0.6316, 0.8771], ["La", 0.4325, 0.599, 0.7993], ["La", 0.3709, 0.8828, 0.6482], ["O", 0.3553, 0.2311, 0.9633], ["La", 0.7172, 0.9704, 0.8071], ["O", 0.4509, 0.5283, 0.8456], ["O", 0.0105, 0.4872, 0.622], ["O", 0.9648, 0.1841, 0.6605], ["La", 0.373, 0.9258, 0.8381], ["O", 0.6259, 0.923, 0.6728], ["O", 0.7409, 0.6401, 0.8959], ["Dy", 0.0636, 0.253, 0.8201], ["O", 0.014, 0.9798, 0.9645], ["O", 0.841, 0.1729, 0.9653], ["O", 0.4633, 0.3407, 0.7027], ["O", 0.7611, 0.4093, 0.7652], ["Dy", 0.6459, 0.0877, 0.9397], ["O", 0.6554, 0.3026, 0.6212], ["O", 0.1267, 0.5526, 0.9088], ["La", 0.4723, 0.5505, 0.7094], ["O", 0.9349, 0.6966, 0.8313], ["O", 0.9031, 0.8057, 0.6721], ["La", 0.06, 0.2007, 0.7047]]}, "definitions": "The barrier for holes is the channel's valence edge less the insulator's, and that for electrons is the insulator's conduction edge less the channel's. By our own rule, the glass's valence edge passes over one filled level for every 20 anions, which in oxides usually puts it 0.2 to 0.7 eV under the highest, and with nitrogen can put it further. Its conduction edge passes over up to as many empty levels that are spread over fewer than ten atoms.", "run_times": ["r²SCAN and HSE06 on the channel's crystal in our DFT code (4 atoms): 11 s on 16 vCPUs (Intel Xeon).", "melt, quench and vibrations of the glass with PET-MAD, 6 runs (90 atoms): 1,246 to 1,771 s each on 4 vCPUs (AMD EPYC).", "r²SCAN relaxation of the glass in our DFT code, 6 runs (90 atoms): 284 to 1,079 s each on 16 vCPUs (Intel Xeon).", "levels of the glass in our DFT code, once with HSE06 and twice with dielectric-dependent PBE0, 6 runs (90 atoms): 351 to 621 s each on 16 vCPUs (Intel Xeon).", "melt and quench of the insulator on the channel with PET-MAD, 10 runs (277 atoms): 611 to 4,599 s each on 16 vCPUs (AMD EPYC, Intel Xeon).", "r²SCAN relaxation of the stack in our DFT code, 10 runs (367 atoms): 597 to 1,580 s each on 16 vCPUs (Intel Xeon)."]}